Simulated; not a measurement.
{"formula": "EuRuTeO6", "space_group": "P-31c", "property": "magnetic ground state among collinear orders", "method": {"name": "r²SCAN", "program": "dft", "known_error": "On compounds whose moments are Eu's in our tests, it told rightly whether a magnet has a net moment or is an antiferromagnet in 40 of 65, gave a net moment to 25 of the 51 antiferromagnets, and gave moments to all 6 that have no magnetic order. Its competing phases and elements may have used any of our builds. Put on one zero, their energies agreed within 0.13 meV per atom in nine of ten, but about one magnetic run in fifty ended in another state."}, "notes": ["The moments are spins alone, and a site's is that within a sphere whose radius is about 0.4 of its atom's shortest bond. That holds only a third to three quarters of a 4d or 5d ion's spin.", "The values with spin–orbit coupling rest on a further run, with no atom moved and the spins started along c. All the others leave it out.", "The polarisation is averaged over about 0.1 eV.", "r²SCAN can make the volume of a compound of divalent Eu 5% too small. It also binds trivalent Eu too weakly, by about 0.6 eV for each Eu atom beyond its usual error, in our test against measurement.", "The magnetic orders were compared without spin–orbit coupling, which is strong on Ru, and can change which is lowest.", "r²SCAN can give a metal moments that are too large, or that the real one lacks, and can choose the wrong order."], "caution": "Some of these results are doubtful; see the notes after them.", "structure": {"cell": {"a": 5.242, "c": 10.199}, "sites": [["Eu", "2b", 0, 0, 0], ["Ru", "2c", "1/3", "2/3", 0.25], ["Te", "2d", "2/3", "1/3", 0.25], ["O", "12i", 0.0087, 0.3727, 0.6441]], "relaxed_in": "r²SCAN", "starting_structure": "a calculated one from the Open Quantum Materials Database"}, "values": {"magnetic_order": "ferrimagnetic", "kind_of_order_is_decided_in_this_method": true, "net_moment_μB_per_formula_unit": 5.0, "magnetisation_T": 0.48, "site_moments_μB": {"Eu": 6.34, "Ru": -0.9, "O": [-0.02, -0.07]}, "spin_polarisation_at_fermi_level_percent": 100, "whole_band_gap_of_the_insulating_spin_eV": 2.47, "with_spin_orbit": {"sizes_of_spin_moments_μB": {"Eu": 6.31, "Ru": 0.89}, "net_spin_moment_μB_per_formula_unit": 4.98}, "without_it_on_the_same_k_points": {"sizes_of_spin_moments_μB": {"Eu": 6.34, "Ru": 0.9}, "net_spin_moment_μB_per_formula_unit": 5.0}, "list_of_orders": [{"order": "the ground state's order (spins opposed in none of the Ru–Ru pairs at 5.21 Å, none at 5.26 Å and all of the Eu–Ru pairs at 3.94 Å)", "energy_meV_per_magnetic_atom": -44}, {"order": "spins opposed in none of the Ru–Ru pairs at 5.21 Å, all at 5.26 Å and all of the Eu–Ru pairs at 3.94 Å", "energy_meV_per_magnetic_atom": -22}, {"order": "spins opposed in all of the Ru–Ru pairs at 5.21 Å, half at 5.26 Å and half of the Eu–Ru pairs at 3.94 Å", "energy_meV_per_magnetic_atom": -12.8}, {"order": "parallel spins", "energy_meV_per_magnetic_atom": 0}]}, "ground_state": {"method": "r²SCAN", "program": "dft", "energy_above_hull_meV_per_atom": 15}, "notes_on_the_results": {"notes": ["By their coarse meshes of k-points, the list's energies can be several meV off.", "Its Eu has a moment of about 6 μB, which marks it as trivalent, or nearly so. The real trivalent ion has no moment in its ground state, since its orbital moment, which is left out here, cancels its spin. r²SCAN also puts its one empty majority-spin 4f level at or just above the Fermi level, which closes any real gap or makes it far too narrow.", "Spins are opposed in all of the Eu–Ru pairs at 3.96 Å and in none of the Eu–Eu pairs at 5.10 Å.", "This is the lowest state found from 18 collinear starts. The list's distances and energies, per Eu or Ru atom, are from rougher runs with fewer k-points, on one structure close to the final one. The lowest of them had no final run. Some spins of a parallel start turned over by themselves, so there is no relaxed parallel state to compare with. The list leaves out further states, from −7.2 up.", "The state that parallel spins led to gains 7.9 meV per Eu or Ru atom on leaving the crystal's symmetry, under which the electrons share a degenerate level's orbitals equally. That comes from filling some of those orbitals rather than others, together with the distortion, and mostly from the filling if the atoms hardly move.", "A distortion to a lower symmetry strains the crystal by up to 0.7% and shifts atoms by up to 0.02 Å, which is averaged out in the structure that is given. Before that averaging, Ru has 6 O (4 at 2.00 and 2 at 2.04 Å).", "It is a half-metal, with its gap in the minority spin. r²SCAN puts europium's filled 4f states too high, which often closes a gap, and then makes its magnetic order and spin polarisation unreliable. In that functional the crystal's electrons nearly fill whole bands, so the real one may well be a semiconductor."]}}